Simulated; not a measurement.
{"formula": "Cu2InGaTe4", "space_group": "I-42m", "property": "barrier to an ion's migration", "of": {"ion": "Cu", "charge": 1, "mechanism": "vacancy", "path": "the easiest"}, "method": {"name": "r²SCAN+rVV10 in a supercell, on paths from nudged elastic bands in the learned potential PET-MAD", "program": "The DFT code, with UPET 0.3.1 and ASE 3.30 for the paths", "known_error": ""}, "notes": ["The barrier is the least energy, above the lowest form of one isolated vacancy, at which the hops that were found join into an endless path. The energy to make the vacancy, its binding to other defects, and zero-point motion are left out.", "The potential's own figures, the neighbours at the saddle and the size corrections come from structures that the learned potential PET-MAD relaxed and DFT didn't. The potential was trained on r²SCAN, and has no notion of charge.", "Each energy has its own size correction, for the strain between the defect and its periodic copies, which the potential finds in a cell of 320 atoms. By a sum over point charges, the charge's interaction with its copies makes the barrier too low by about 0.5 eV divided by the static permittivity, which wasn't calculated.", "The search follows a limited number of forms and hops, and can miss a lower path.", "Fixed settings of the search for hops, unless a run says otherwise: BFGS relaxes the defect's forms to 0.015 eV/Å or for 150 steps, whichever comes first. Each hop is first relaxed halfway along, in up to 5 of the roomiest ways past the atoms in between. Only hops that may bear on a barrier, and a few more, get a band, by one of those ways. Another way gets one only if its middle lies below that band's top, so a lower way can be missed. A band starts with 5 to 9 images between its ends, and has springs of 1 eV/Å² and the improved tangent. FIRE moves it to 0.3 eV/Å or for 25 steps, and then, with its top image climbing and looser limits for the others, to 0.04 eV/Å or for 80 steps. A band that passes a resting place is split there. A top image that hasn't settled is then moved on its own, by BFGS. A hop is given up if its ends relax to other places, if over 0.12 eV/Å is left on its top image, or if an atom jumps over 2.2 Å between images. In a larger cell BFGS relaxes each form and saddle to 0.01 eV/Å or for 110 steps, with a saddle kept from moving along its unstable mode, or along its band if none is found. It counts as lost there if its fastest atom's distance to one of its 4 nearest neighbours changes by over 0.3 Å. Any band still running 120 minutes into the search is stopped, and so is any relaxation at 180 minutes.", "Fixed settings of the denser bands in PET-MAD: up to 12 hops that still have no saddle, and may decide the easiest path or the barrier that was asked for, get such bands from two starts, and keep the lower. Those have 7 to 35 images between their ends, whatever number the run has set, and springs of 5 eV/Å². FIRE moves them whole for up to 250 steps, and only then do their top images climb, by BFGS. They are given up 220 minutes into the search, and in this potential the search's other two limits on time are 180 minutes longer than usual.", "Fixed settings of DFT's correction of a hop: it takes up to 10 quasi-Newton steps, which start from the potential's force constants and move no atom over 0.2 Å. They end once the next is predicted to change the energy by under 0.02 eV, or 0.06 after the last that is allowed, and that change is added. A saddle whose first forces reach 0.15 eV/Å (rms) is also tested by a step off it, if any step is left.", "The values leave out spin–orbit coupling.", "The remaining notes are on the crystal's structure and ground state.", "The ground state's two gaps alone don't show whether spin–orbit coupling has inverted the bands.", "r²SCAN+rVV10 puts Cu's and Ag's filled d levels too high, so such a compound's gap is typically 0.6 to 1.1 eV too narrow, and can close.", "With spin–orbit coupling a gap in r²SCAN+rVV10 is usually too narrow, unless the bands are inverted, so it needn't be nearer the real one than the gap without."], "caution": "Some of these results are doubtful; see the notes after them.", "values": {"barrier_eV": 1.04, "path_crosses_the_crystal": "along c", "hops_calculated_in_DFT": [{"between": "two Cu sites", "length_Å": 6.07, "direction": "along c", "saddle_above_the_lowest_form_eV": 1.04}, {"between": "two Cu sites", "length_Å": 4.32, "direction": "along ⟨110⟩", "saddle_above_the_lowest_form_eV": 1.18}], "neighbours_of_the_moving_ion": {"at_the_limiting_saddle": "3 Te at 2.50 to 2.90 Å and 1 In at 2.81 Å", "nearest_other_atom_there": "Ga at 2.87 Å", "nearest_Te_there_had_they_not_moved": "2.28 to 3.69 Å", "nearest_Te_when_it_is_on_its_lattice_site": "4 at 2.56 Å"}, "size_correction_in_the_barrier_eV": -0.03, "by_the_learned_potential_alone": {"barrier_eV": 1.1, "energies_along_the_limiting_hop_without_size_correction_eV": [0.0, 0.29, 0.83, 1.12, 1.06, 1.06, 1.02, 1.13, 0.24, 0.11, 0.0], "limiting_hop_bows_by_Å": 0.8}}, "structure": {"cell": {"a": 6.108, "c": 12.145}, "sites": [["Cu", "4d", 0, 0.5, 0.25], ["In", "2a", 0, 0, 0], ["Ga", "2b", 0, 0, 0.5], ["Te", "8i", 0.2376, 0.2376, 0.3631]], "relaxed_in": "r²SCAN+rVV10", "starting_structure": "a calculated one from the Alexandria database"}, "ground_state": {"method": "r²SCAN+rVV10", "program": "dft", "energy_above_hull_meV_per_atom": 4, "magnetic_order": "none"}, "notes_on_the_results": {"notes": ["The supercell has 64 atoms and repeats every 12.2 Å, with the crystal's lattice held. The vacancy is made by removing Cu⁺, against a uniform background charge, so no polaron goes with it. The crystal's gap is too narrow to tell whether the vacancy keeps that charge, or passes some of it to the bands.", "For the lowest vacancy, the limiting saddle and the other saddle, DFT's energy is that of a structure which the potential relaxed and DFT didn't, since DFT's forces on it were already small. The search tries no hop longer than 6.3 Å, and the 1.04 eV hop is nearly that long, so it may have missed a lower path.", "In the potential, and before any correction for the cell's size, the limiting hop has a resting place on the way, 0.10 eV below the saddle.", "On the potential's vacancy and saddle, r²SCAN+rVV10 found forces of 0.03 eV/Å (rms), for which the change from relaxing, under 0.02 eV, was only estimated.", "Of 3 candidate hops, the potential has a finished band for each. With no correction for the cell's size, it has the limiting hop's top at 1.13 eV. The lowest hop that this calculation left to the potential is one of 6.11 Å along a, with its top at 1.46 eV.", "No barrier is given for all three directions, since with the charge of Cu as a simple ion, the saddle's supercell has an empty level that is no higher than the top of the crystal's valence band, so the vacancy may not keep that charge in r²SCAN+rVV10.", "In the supercell the potential has 1.13 eV for the saddle that limits its own easiest path, and on the same structures, with no atom moved, a second potential, PET-OMat, has 0.97 eV."]}, "run_times": {"this_property": ["The learned potential PET-MAD, relaxations and nudged elastic bands for a vacancy's hops, then single points of the smaller cell in PET-OMat (63 atoms, at least 3 paths, minima and saddles relaxed again with 319 atoms): 8.3 min on 16 vCPUs (AMD EPYC).", "The learned potential PET-MAD, finite-difference Hessian to precondition DFT's steps, 3 runs (63 atoms): 36 to 57 s each on 4 vCPUs (AMD EPYC), summing to 2.2 min.", "r²SCAN+rVV10 single point, 3 runs (63 atoms, 4 k-points, charged cell): 16 to 22 s each on 16 vCPUs (AMD EPYC), summing to 56 s.", "Together these used 2.6 vCPU-hours."]}}